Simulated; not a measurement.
{"formula": "Sr2CoIrO6", "space_group": "P-1", "property": "lattice thermal conductivity", "of": {"temperature_K": 300}, "method": {"name": "harmonic phonons by finite displacements in r²SCAN+U", "program": "Our DFT code for the forces and phonopy 4.13 for the interpolation, with our own scripts for the force constants and sums", "known_error": "In our tests of r²SCAN, 11 of 136 crystals with a measured structure had an imaginary mode, and in 7 crystals whose lowest mode was at 20i to 73i cm⁻¹, VASP's lay within 9 cm⁻¹ of it."}, "notes": ["Wavevectors q are in the reciprocal axes of the conventional cell.", "The values leave out spin–orbit coupling.", "The remaining notes are on the crystal's structure and ground state.", "With spin–orbit coupling a gap in r²SCAN+U is usually too narrow, so it needn't be nearer the real one than the gap without.", "The magnetic orders were compared without spin–orbit coupling, which is strong on Ir, and can change which is lowest.", "r²SCAN+U can choose the wrong magnetic order, or give one to a crystal that really has none."], "caution": "Some of these results are doubtful; see the notes after them.", "structure": {"cell": {"a": 5.558, "b": 5.578, "c": 5.565, "alpha": 59.8, "beta": 61.1, "gamma": 60.28}, "sites": [["Sr", "2i", 0.253, 0.2493, 0.2485], ["Co", "1a", 0, 0, 0], ["Ir", "1h", 0.5, 0.5, 0.5], ["O", "2i", 0.1966, 0.7323, 0.3171], ["O", "2i", 0.285, 0.7167, 0.7659], ["O", "2i", 0.2963, 0.2211, 0.7736]], "relaxed_in": "r²SCAN+U (U = 2.3 eV on Co)", "starting_structure": "a calculated one, made by putting other elements into a structure from the Materials Project or the Crystallography Open Database and relaxing it with the learned potential PET-OMat"}, "values": {"conductivity_W_per_m_K": null}, "ground_state": {"method": "r²SCAN+U", "program": "our DFT code", "energy_above_hull_meV_per_atom": 0, "magnetic_order": "antiferromagnetic"}, "notes_on_the_results": {"notes": ["No conductivity was calculated, since the Boltzmann equation needs every phonon to be real.", "There are imaginary modes at 1 of the 8 wavevectors that were calculated. The lowest calculated mode is 17i cm⁻¹ at q = (1/2, 0, 1/2). It has 52% of its kinetic energy on O and 48% on Sr. O moves furthest. So the crystal would probably distort at 0 K, unless zero-point motion prevents it. Heat can make such a structure stable, which harmonic phonons can't show.", "The remaining notes are on the crystal's structure and ground state.", "The crystal has moments on Ir, which has no U, and in our tests on such compounds the gap in r²SCAN+U was typically a third of HSE06's."]}, "run_times": {"this_property": ["Our DFT code, r²SCAN+U single point, 151 runs (spin-polarised): from 46 s (20 atoms, 256 k-points) to 3.8 min (40 atoms, 128 k-points) on 16 vCPUs (AMD EPYC), summing to 5.8 h.", "Our DFT code, PBEsol+U single point, 4 runs (20 atoms, spin-polarised): from 10 s (24 k-points, light settings) to 21 s (36 k-points) on 4 vCPUs (AMD EPYC), summing to 58 s.", "Our DFT code, PBEsol+U single point (20 atoms, 192 k-points, spin-polarised): 26 s on 16 vCPUs (AMD EPYC).", "Our DFT code, PBEsol+U search for the lowest filling of the orbitals, 2 runs (20 atoms, 12 k-points, spin-polarised, light settings): 13 to 63 s each on 4 vCPUs (AMD EPYC).", "Our DFT code, PBEsol+U relaxation, 2 runs (20 atoms, spin-polarised): 32 s (150 k-points, 2 steps) and 62 s (72 k-points, 12 steps) on 16 vCPUs (AMD EPYC).", "Our DFT code, PBEsol+U single point with band energies, 2 runs (20 atoms, 150 k-points, spin-polarised): 21 s (bands at 44 k-points) and 43 s (bands at 276 k-points) on 16 vCPUs (AMD EPYC).", "Our DFT code, PBEsol+U DFPT permittivity and Born charges with their ground state (20 atoms, 150 k-points, further k-points of its own for the field's response, spin-polarised): 5.2 min on 16 vCPUs (AMD EPYC).", "phonopy, phonon spectrum and thermal properties from given force constants (10 atoms): 5 s on 4 vCPUs (Intel Xeon).", "phonopy, phonon density of states from given force constants (10 atoms): 3 s on 4 vCPUs (Intel Xeon).", "Together these used 95 vCPU-hours."]}}